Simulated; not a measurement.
{"formula": "Sc3HfRu4", "space_group": "R-3m", "property": "plasma frequency and Fermi velocity", "method": {"name": "r²SCAN", "program": "The DFT code and BoltzTraP2 26.3.1", "known_error": "In our tests on 28 metals, its plasma frequencies missed the measured ones by 13% in the median and were mostly too high, most of all in the magnets Fe and FeSn, at 1.7 and 2.6 times the measured."}, "notes": ["BoltzTraP2 interpolated the bands from 1248 irreducible k-points. The sums over the Fermi surface are at 300 K, without spin–orbit coupling. The plasma frequency is Drude's, unscreened. All electrons are taken to have one mean free path λ, which isn't calculated. Correlations that make electrons heavier are left out."], "values": {"plasma_frequency_eV": 6.42, "rms_fermi_velocity_1e5_m_per_s": 6.67, "resistivity_times_mean_free_path_1e-16_ohm_m2": 8.68, "lowest_plasma_frequency_eV": 6.4, "highest_plasma_frequency_eV": 6.42, "resistivity_times_mean_free_path_along_best_axis_1e-16_ohm_m2": 8.65, "resistivity_times_mean_free_path_along_worst_axis_1e-16_ohm_m2": 8.74}, "structure": {"cell": {"a": 4.528, "c": 22.141}, "sites": [["Sc", "3a", 0, 0, 0], ["Sc", "6c", 0, 0, 0.2513], ["Hf", "3b", 0, 0, 0.5], ["Ru", "6c", 0, 0, 0.1261], ["Ru", "6c", 0, 0, 0.3763]], "relaxed_in": "r²SCAN", "starting_structure": "a calculated one from the Alexandria database"}, "ground_state": {"method": "r²SCAN", "program": "dft", "energy_above_hull_meV_per_atom": 0, "magnetic_order": "none"}, "notes_on_the_results": {"notes": ["The plasma frequency is 6.42 eV in the ab plane and 6.40 along c, with a root mean square of 6.42. On their own k-mesh, these sums have 0.58 states per eV and atom at the Fermi level.", "The resistivity times λ is 8.65 × 10⁻¹⁶ Ω m² in the ab plane and 8.74 along c, with a harmonic mean of 8.68."]}, "run_times": {"this_property": ["r²SCAN single point with band energies, 2 runs (8 atoms, 392 k-points): 16 s (bands at 58 k-points) and 25 s (bands at 169 k-points) on 4 vCPUs (Intel Xeon).", "r²SCAN single point with band energies, 5 runs (8 atoms, 392 k-points): from 11 s (bands at 320 k-points) to 21 s (bands at 1,248 k-points) on 16 vCPUs (AMD EPYC), summing to 78 s.", "BoltzTraP2, band interpolation and Boltzmann transport, 4 runs (8 atoms): from 8 s (5 bands, 58 irreducible k-points) to 17 s (6 bands, 1,248 irreducible k-points) on 4 vCPUs (AMD EPYC), summing to 44 s.", "Together these used 26 vCPU-minutes."]}}